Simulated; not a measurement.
{"formula": "KMoP2O7", "space_group": "P2_1/c", "property": "band gap", "method": {"name": "HSE06, without phonons or spin–orbit coupling", "program": "dft", "known_error": "In our one test on a magnet of a 4d or 5d metal HSE06's gap was about 2 eV wider than the measured one, and in 44 magnetic insulators of 3d metals it missed by 0.7 eV on average."}, "notes": ["Whether the gap is direct is judged in the zone of the magnetic cell, which is twice as large as the crystal's primitive cell and folds its bands.", "Excitations within a partly filled d shell can absorb light far below this gap.", "An atomic sphere holds only a third to three quarters of a 4d or 5d ion's spin.", "The remaining notes are on the crystal's structure and ground state.", "The gap in r²SCAN+U may be too narrow, but a U on Mo or W can also open a gap in a crystal that is really a metal.", "r²SCAN+U can choose the wrong magnetic order, or give one to a crystal that really has none."], "caution": "Some of these results are doubtful; see the notes after them.", "structure": {"cell": {"a": 7.395, "b": 10.463, "c": 8.411, "beta": 107.02}, "sites": [["K", "4e", 0.1738, 0.1753, 0.0591], ["Mo", "4e", 0.2333, 0.5996, 0.2602], ["P", "4e", 0.1318, 0.6011, 0.8259], ["P", "4e", 0.445, 0.6404, 0.6961], ["O", "4e", 0.0102, 0.0017, 0.2171], ["O", "4e", 0.0728, 0.7317, 0.7462], ["O", "4e", 0.1295, 0.5972, 0.0028], ["O", "4e", 0.3203, 0.6059, 0.5245], ["O", "4e", 0.345, 0.5739, 0.8229], ["O", "4e", 0.3574, 0.0847, 0.761], ["O", "4e", 0.4603, 0.7172, 0.2378]], "relaxed_in": "r²SCAN+U (U = 2.7 eV on Mo)", "starting_structure": "a measured one from the Crystallography Open Database"}, "values": {"band_gap_eV": 4.14, "gap_type": "direct", "least_direct_gap_eV": 4.14, "sizes_of_the_largest_moments_within_atomic_spheres_μB": {"Mo": 1.73}}, "ground_state": {"method": "r²SCAN+U", "program": "dft", "energy_above_hull_meV_per_atom": 0, "band_gap_eV": 4.56, "magnetic_order": "antiferromagnetic"}, "notes_on_the_results": {"notes": ["HSE06 can hold up moments and open a false gap in a compound of a 4d or 5d metal that is really a metal, as many ruthenates and molybdates are."]}, "run_times": {"this_property": ["HSE06 single point with band energies (88 atoms, 4 k-points, bands at 1 k-point, spin-polarised): 70 s on 32 vCPUs (AMD EPYC).", "PBEsol+U single point (88 atoms, 4 k-points, spin-polarised): 17 s on 16 vCPUs (AMD EPYC).", "HSE06 single point (88 atoms, 4 k-points, spin-polarised): 94 s on 32 vCPUs (AMD EPYC).", "Together these used 92 vCPU-minutes."]}}